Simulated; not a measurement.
{"formula": "LuBr3", "space_group": "R-3", "property": "effective masses", "method": {"name": "r²SCAN+rVV10 without spin–orbit coupling or phonons, as the bare bands' conductivity masses, averaged over each edge's carriers at 300 K", "program": "The DFT code and BoltzTraP2 26.3.1", "known_error": "In our tests against HSE06 with spin–orbit coupling, r²SCAN's mean masses were 8% off for the electrons of 12 semiconductors and 13% off for the holes of nine, which were mostly too light."}, "notes": ["A carrier's mass is the harmonic mean over directions.", "The distance to the next band is the least at one k-point, among the states within 0.1 eV of the edge.", "Coordinates of k are in the reciprocal axes of the conventional cell.", "The remaining notes are on the crystal's structure and ground state.", "The gap of a halide in r²SCAN+rVV10 is typically 25 to 35% too narrow, by our tests."], "structure": {"cell": {"a": 6.89, "c": 18.944}, "sites": [["Lu", "6c", 0, 0, 0.1664], ["Br", "18f", 0.0008, 0.3493, 0.4172]], "relaxed_in": "r²SCAN+rVV10", "starting_structure": "a calculated one from the Alexandria database"}, "values": {"electron_mass_mₑ": 1.5, "electron_masses_by_direction_mₑ": {"in the ab plane": 1.1, "along c": 23}, "electron_density_of_states_mass_mₑ": 6.7, "effective_density_of_conduction_states_at_300_K_per_cm3": 4.3e+20, "conduction_bottom_at": "zone-boundary point k = (0, 0.5, 1)", "distance_to_the_next_conduction_band_eV": 0.04, "hole_mass_mₑ": 1.4, "hole_masses_by_direction_mₑ": {"in the ab plane": 3.5, "along c": 0.62}, "hole_density_of_states_mass_mₑ": 2.2, "effective_density_of_valence_states_at_300_K_per_cm3": 8e+19, "valence_top_at": "Γ", "distance_to_the_next_valence_band_eV": 0.06}, "ground_state": {"method": "r²SCAN+rVV10", "program": "dft", "energy_above_hull_meV_per_atom": 0, "magnetic_order": "none"}, "run_times": {"this_property": ["r²SCAN+rVV10 single point with band energies, 3 runs (8 atoms, 50 k-points): from 4 s (bands at 1 k-point) to 9 s (bands at 40 k-points) on 4 vCPUs (AMD EPYC), summing to 19 s.", "r²SCAN+rVV10 single point with band energies, 4 runs (8 atoms, 50 k-points): from 7 s (bands at 267 k-points) to 21 s (bands at 320 k-points) on 16 vCPUs, summing to 55 s.", "BoltzTraP2, band interpolation and Boltzmann transport (8 atoms, 8 bands, 566 irreducible k-points): 25 s on 4 vCPUs (AMD EPYC).", "Together these used 18 vCPU-minutes."]}}